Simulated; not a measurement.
{"formula": "Mn2Sb3", "space_group": "R-3c", "property": "a calculation that gave no result", "of": {"calculation": "magnetocrystalline anisotropy", "settings": {"functional": "r2SCAN", "self-consistent": false}}, "method": {"name": "magnetocrystalline anisotropy, for the crystal as relaxed in r²SCAN", "program": "dft"}, "notes": ["The remaining notes are on the crystal's structure and ground state.", "r²SCAN can give a metal moments that are too large, or that the real one lacks, and can choose the wrong order.", "r²SCAN's large moments on Mn made several metals' volumes over 5% too large in our tests."], "caution": "The crystal's structure or ground state is in some doubt; see the notes after the results.", "structure": {"cell": {"a": 7.024, "c": 16.419}, "sites": [["Mn", "12c", 0, 0, 0.1633], ["Sb", "18e", 0.3371, 0, 0.25]], "relaxed_in": "r²SCAN", "starting_structure": "a calculated one from the Alexandria database"}, "ground_state": {"method": "r²SCAN", "program": "dft", "energy_above_hull_meV_per_atom": 118, "magnetic_order": "antiferromagnetic"}, "notes_on_the_results": {"notes": ["The anisotropy is not settled, since the spins' response to spin–orbit coupling comes out unstable. An unstable response may be the method's fault, or the calculated collinear order may be no minimum.", "The remaining notes are on the crystal's structure and ground state.", "In its magnetic order, a distortion shifts atoms by up to 0.02 Å, which is averaged out in the structure that is given."]}, "run_times": {"this_calculation": ["r²SCAN single point with force-theorem magnetic anisotropy, stopped by an error, 3 runs (20 atoms, 108 k-points, spin-polarised): 1.7 to 3.0 min each on 16 vCPUs (AMD EPYC), summing to 7.1 min."]}}